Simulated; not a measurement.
{"formula": "AgTaO3", "space_group": "Cmcm", "property": "infrared spectrum", "method": {"name": "r²SCAN, from the harmonic vibrations at Γ and the Born charges", "program": "dft", "known_error": "In our tests of r²SCAN on 200 measured infrared and Raman lines of 41 crystals, half of the frequencies were within 1.6% and nine in ten within 7%, soft ones worst, but no intensity was compared with a measurement."}, "notes": ["By symmetry, the optical modes are 7Ag + 7B1g + 4B2g + 6B3g, seen in Raman spectra alone; 9B1u + 10B2u + 8B3u, seen in infrared spectra alone; and 6Au, seen in neither.", "Only a few kinds of bond are examined in naming a mode's motion, so it may also stretch others.", "The lines are at their harmonic, transverse frequencies, and a negative one is imaginary. Stability away from Γ wasn't calculated. Intensities are areas, averaged over directions and for a mole of the formula as it's written. A relative one has the largest as 100, and is null where symmetry forbids the line. Brackets give the direction of the field that is absorbed. Only the main shares of the kinetic energy are given.", "The values leave out spin–orbit coupling.", "The remaining notes are on the crystal's structure and ground state.", "r²SCAN puts Cu's and Ag's filled d levels too high, so such a compound's gap is typically 0.8 to 1.5 eV too narrow, and can close."], "caution": "Some of these results are doubtful; see the notes after them.", "values": {"infrared_active_lines": 27, "strongest_line_cm-1": null, "as_calculated_for_the_unstable_structure": {"strongest_line_cm-1": null, "its_intensity_km_per_mol": null, "total_intensity_km_per_mol": 9911, "highest_polar_longitudinal_frequency_cm-1": 772, "lines": [{"frequency_cm-1": -36, "symmetry": "B1g", "relative_intensity": null, "raman_active": true, "kinetic_energy": "O 94%"}, {"frequency_cm-1": -31, "symmetry": "B2u (∥ b)", "relative_intensity": 100, "raman_active": false, "kinetic_energy": "O 44%, Ta 29%, Ag 27%"}, {"frequency_cm-1": 26, "symmetry": "Au", "relative_intensity": null, "raman_active": false, "kinetic_energy": "Ta 100%"}, {"frequency_cm-1": 29, "symmetry": "B1u (∥ c)", "relative_intensity": 13, "raman_active": false, "kinetic_energy": "Ta 93%"}, {"frequency_cm-1": 31, "symmetry": "B3u (∥ a)", "relative_intensity": 84, "raman_active": false, "kinetic_energy": "O 38%, Ta 33%, Ag 29%"}, {"frequency_cm-1": 37, "symmetry": "Au", "relative_intensity": null, "raman_active": false, "kinetic_energy": "Ta 100%"}, {"frequency_cm-1": 45, "symmetry": "B1u (∥ c)", "relative_intensity": 84, "raman_active": false, "kinetic_energy": "Ta 50%, O 35%"}, {"frequency_cm-1": 67, "symmetry": "Ag", "relative_intensity": null, "raman_active": true, "kinetic_energy": "Ag 100%"}, {"frequency_cm-1": 69, "symmetry": "B1g", "relative_intensity": null, "raman_active": true, "kinetic_energy": "Ag 96%"}, {"frequency_cm-1": 70, "symmetry": "B3u (∥ a)", "relative_intensity": 7, "raman_active": false, "kinetic_energy": "Ag 77%, Ta 22%"}, {"frequency_cm-1": 73, "symmetry": "B2u (∥ b)", "relative_intensity": 6, "raman_active": false, "kinetic_energy": "Ag 76%, Ta 23%"}, {"frequency_cm-1": 79, "symmetry": "B1u (∥ c)", "relative_intensity": 0, "raman_active": false, "kinetic_energy": "Ag 97%"}, {"frequency_cm-1": 88, "symmetry": "B1g", "relative_intensity": null, "raman_active": true, "kinetic_energy": "Ag 98%"}, {"frequency_cm-1": 90, "symmetry": "B3g", "relative_intensity": null, "raman_active": true, "kinetic_energy": "Ag 100%"}, {"frequency_cm-1": 97, "symmetry": "Ag", "relative_intensity": null, "raman_active": true, "kinetic_energy": "O 99%"}, {"frequency_cm-1": 102, "symmetry": "Ag", "relative_intensity": null, "raman_active": true, "kinetic_energy": "Ag 98%"}, {"frequency_cm-1": 103, "symmetry": "B3g", "relative_intensity": null, "raman_active": true, "kinetic_energy": "Ag 97%"}, {"frequency_cm-1": 109, "symmetry": "B3u (∥ a)", "relative_intensity": 56, "raman_active": false, "kinetic_energy": "Ag 56%, O 40%"}, {"frequency_cm-1": 112, "symmetry": "B1u (∥ c)", "relative_intensity": 53, "raman_active": false, "kinetic_energy": "Ag 50%, O 45%"}, {"frequency_cm-1": 124, "symmetry": "B2u (∥ b)", "relative_intensity": 56, "raman_active": false, "kinetic_energy": "Ag 56%, O 42%"}, {"frequency_cm-1": 145, "symmetry": "Au", "relative_intensity": null, "raman_active": false, "kinetic_energy": "O 91%"}, {"frequency_cm-1": 156, "symmetry": "B1u (∥ c)", "relative_intensity": 3, "raman_active": false, "kinetic_energy": "O 88%"}, {"frequency_cm-1": 162, "symmetry": "B3g", "relative_intensity": null, "raman_active": true, "kinetic_energy": "O 96%"}, {"frequency_cm-1": 194, "symmetry": "B2u (∥ b)", "relative_intensity": 0, "raman_active": false, "kinetic_energy": "Ta 55%, O 42%"}, {"frequency_cm-1": 195, "symmetry": "B3u (∥ a)", "relative_intensity": 1, "raman_active": false, "kinetic_energy": "O 60%, Ta 35%"}, {"frequency_cm-1": 208, "symmetry": "B2u (∥ b)", "relative_intensity": 0, "raman_active": false, "kinetic_energy": "O 60%, Ta 39%"}, {"frequency_cm-1": 212, "symmetry": "Ag", "relative_intensity": null, "raman_active": true, "kinetic_energy": "O 100%"}, {"frequency_cm-1": 218, "symmetry": "B2u (∥ b)", "relative_intensity": 0, "raman_active": false, "kinetic_energy": "O 53%, Ta 43%"}, {"frequency_cm-1": 219, "symmetry": "B1u (∥ c)", "relative_intensity": 0, "raman_active": false, "kinetic_energy": "O 78%, Ta 21%"}, {"frequency_cm-1": 228, "symmetry": "B3u (∥ a)", "relative_intensity": 5, "raman_active": false, "kinetic_energy": "O 68%, Ta 31%"}, {"frequency_cm-1": 251, "symmetry": "Au", "relative_intensity": null, "raman_active": false, "kinetic_energy": "Ta 91%"}, {"frequency_cm-1": 254, "symmetry": "B3u (∥ a)", "relative_intensity": 7, "raman_active": false, "kinetic_energy": "Ta 88%"}, {"frequency_cm-1": 265, "symmetry": "B1u (∥ c)", "relative_intensity": 10, "raman_active": false, "kinetic_energy": "Ta 66%, O 34%"}, {"frequency_cm-1": 281, "symmetry": "B2u (∥ b)", "relative_intensity": 3, "raman_active": false, "kinetic_energy": "O 94%"}, {"frequency_cm-1": 293, "symmetry": "B2g", "relative_intensity": null, "raman_active": true, "kinetic_energy": "O 100%"}, {"frequency_cm-1": 305, "symmetry": "Ag", "relative_intensity": null, "raman_active": true, "kinetic_energy": "O 99%"}, {"frequency_cm-1": 306, "symmetry": "B3g", "relative_intensity": null, "raman_active": true, "kinetic_energy": "O 100%"}, {"frequency_cm-1": 307, "symmetry": "B1g", "relative_intensity": null, "raman_active": true, "kinetic_energy": "O 100%"}, {"frequency_cm-1": 317, "symmetry": "B3u (∥ a)", "relative_intensity": 1, "raman_active": false, "kinetic_energy": "O 66%, Ta 34%"}, {"frequency_cm-1": 336, "symmetry": "B2u (∥ b)", "relative_intensity": 2, "raman_active": false, "kinetic_energy": "O 72%, Ta 28%"}, {"frequency_cm-1": 407, "symmetry": "B1g", "relative_intensity": null, "raman_active": true, "kinetic_energy": "O 100%"}, {"frequency_cm-1": 414, "symmetry": "Ag", "relative_intensity": null, "raman_active": true, "kinetic_energy": "O 100%"}, {"frequency_cm-1": 416, "symmetry": "B3g", "relative_intensity": null, "raman_active": true, "kinetic_energy": "O 100%"}, {"frequency_cm-1": 418, "symmetry": "B2u (∥ b)", "relative_intensity": 1, "raman_active": false, "kinetic_energy": "O 79%, Ta 21%"}, {"frequency_cm-1": 438, "symmetry": "Ag", "relative_intensity": null, "raman_active": true, "kinetic_energy": "O 100%"}, {"frequency_cm-1": 479, "symmetry": "Au", "relative_intensity": null, "raman_active": false, "kinetic_energy": "O 100%", "motion": "stretches Ta–O"}, {"frequency_cm-1": 501, "symmetry": "Au", "relative_intensity": null, "raman_active": false, "kinetic_energy": "O 100%", "motion": "stretches Ta–O"}, {"frequency_cm-1": 502, "symmetry": "B1u (∥ c)", "relative_intensity": 2, "raman_active": false, "kinetic_energy": "O 100%", "motion": "stretches Ta–O"}, {"frequency_cm-1": 517, "symmetry": "B3u (∥ a)", "relative_intensity": 71, "raman_active": false, "kinetic_energy": "O 100%", "motion": "stretches Ta–O"}, {"frequency_cm-1": 522, "symmetry": "B2u (∥ b)", "relative_intensity": 74, "raman_active": false, "kinetic_energy": "O 100%", "motion": "stretches Ta–O"}, {"frequency_cm-1": 525, "symmetry": "B1u (∥ c)", "relative_intensity": 74, "raman_active": false, "kinetic_energy": "O 100%", "motion": "stretches Ta–O"}, {"frequency_cm-1": 577, "symmetry": "B2g", "relative_intensity": null, "raman_active": true, "kinetic_energy": "O 100%", "motion": "stretches Ta–O"}, {"frequency_cm-1": 592, "symmetry": "B2g", "relative_intensity": null, "raman_active": true, "kinetic_energy": "O 100%", "motion": "stretches Ta–O"}, {"frequency_cm-1": 609, "symmetry": "B1g", "relative_intensity": null, "raman_active": true, "kinetic_energy": "O 100%", "motion": "stretches Ta–O"}, {"frequency_cm-1": 835, "symmetry": "B3g", "relative_intensity": null, "raman_active": true, "kinetic_energy": "O 100%", "motion": "stretches Ta–O"}, {"frequency_cm-1": 888, "symmetry": "B1g", "relative_intensity": null, "raman_active": true, "kinetic_energy": "O 100%", "motion": "stretches Ta–O"}, {"frequency_cm-1": 930, "symmetry": "B2g", "relative_intensity": null, "raman_active": true, "kinetic_energy": "O 100%", "motion": "stretches Ta–O"}]}}, "structure": {"cell": {"a": 7.813, "b": 7.874, "c": 7.878}, "sites": [["Ag", "4c", 0, 0.0039, 0.25], ["Ag", "4c", 0, 0.5056, 0.25], ["Ta", "8d", 0.25, 0.25, 0], ["O", "8e", 0.2136, 0, 0], ["O", "8f", 0, 0.2845, 0.0337], ["O", "8g", 0.216, 0.7445, 0.25]], "relaxed_in": "r²SCAN", "starting_structure": "a calculated one from the Open Quantum Materials Database"}, "ground_state": {"method": "r²SCAN", "program": "dft", "energy_above_hull_meV_per_atom": 0, "magnetic_order": "none"}, "notes_on_the_results": {"notes": ["The mode at 31i cm⁻¹ would give the strongest line if its frequency were real. The second strongest line, at 31 cm⁻¹, is 84% as strong as the strongest, so a small error could make them change places. No line or strength counts as a value, since the structure is unstable.", "The Born charges, as means over directions and each element's atoms, are 1.44 for Ag, 8.60 for Ta and −3.35 for O. A line's dipole needn't follow from the mean Born charges, since their principal values run from −6.43 to −1.80 for O.", "An imaginary frequency means that in r²SCAN the crystal would distort along that vibration. Moving the atoms along the vibration at 36i cm⁻¹ would lower the space group to P2_1/m."]}, "run_times": {"this_property": ["r²SCAN DFPT Γ-point phonons, permittivity and Born charges with their ground state (20 atoms, 72 k-points, further k-points of its own for the field's response): 2.1 min on 16 vCPUs (AMD EPYC).", "r²SCAN DFPT Γ-point phonons with their ground state (20 atoms, 256 k-points): 3.1 min on 16 vCPUs (AMD EPYC).", "Together these used 83 vCPU-minutes."]}}